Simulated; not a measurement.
{"formula": "C12H14N2O", "space_group": "P2_1", "property": "refractive index and optical absorption", "method": {"name": "r²SCAN+rVV10 by independent particles, moved to HSE06's gap, without excitons, local fields, phonons or spin–orbit coupling", "program": "dft", "known_error": "In our tests on three crystals of molecules or rare-gas atoms the refractive index was 6 to 9% too high, partly because their relaxed cells are denser than the measured ones."}, "notes": ["Local fields, which are strong in a molecule or a molecular ion, would lower the index most along its bonds, and can halve the birefringence, though they hardly changed a carbonate's.", "The onsets rest on HSE06's gap, which is too narrow in such crystals, and leave out excitons, which lower a real edge and so take back much of that error, or reverse it. In our two tests, that gap lay 0.3 and 0.4 eV above the measured edge of absorption.", "Coordinates of k are in the reciprocal axes of the conventional cell.", "The remaining notes are on the crystal's structure and ground state.", "In a crystal of molecules, the gap in r²SCAN+rVV10 was typically 35 to 45% narrower than by G₀W₀ in our tests."], "values": {"refractive_index_at_long_wavelengths": 1.7, "electronic_permittivity": 2.89, "refractive_index_at_589_nm": 1.73, "refractive_index_at_589_nm_by_polarisation": {"at 34° from c": 1.64, "along b": 1.77, "at 34° from a": 1.78}, "birefringence_at_long_wavelengths": 0.135, "birefringence_at_589_nm": 0.149, "abbe_number": 31, "onset_of_direct_absorption_at_1_per_μm_eV": 5.27, "onset_above_band_gap_eV": 0.09, "onset_of_direct_absorption_at_10_per_μm_eV": 5.46, "direct_absorption_at_589_nm_per_μm": 0, "efficiency_of_an_ideal_solar_cell_0.5_μm_thick_by_direct_absorption_percent": 0.0}, "structure": {"cell": {"a": 7.787, "b": 5.848, "c": 11.439, "beta": 90.06}, "sites": [["C", "2a", 0.02, 0, 0.3932], ["C", "2a", 0.063, 0.3407, 0.3188], ["C", "2a", 0.1095, 0.7994, 0.6711], ["C", "2a", 0.1687, 0.8899, 0.9902], ["C", "2a", 0.221, 0.0334, 0.0803], ["C", "2a", 0.244, 0.6758, 0.9768], ["C", "2a", 0.3284, 0.1075, 0.369], ["C", "2a", 0.3497, 0.9663, 0.1581], ["C", "2a", 0.3701, 0.6055, 0.0553], ["C", "2a", 0.4121, 0.2751, 0.454], ["C", "2a", 0.416, 0.1268, 0.2499], ["C", "2a", 0.4217, 0.749, 0.1457], ["H", "2a", 0.0482, 0.8337, 0.4295], ["H", "2a", 0.0709, 0.9475, 0.9294], ["H", "2a", 0.1336, 0.4858, 0.2858], ["H", "2a", 0.1645, 0.2021, 0.0884], ["H", "2a", 0.215, 0.9122, 0.6916], ["H", "2a", 0.2053, 0.565, 0.9053], ["H", "2a", 0.2847, 0.3764, 0.5923], ["H", "2a", 0.3429, 0.9337, 0.4025], ["H", "2a", 0.3875, 0.4502, 0.4237], ["H", "2a", 0.4038, 0.3033, 0.2197], ["H", "2a", 0.4312, 0.4406, 0.044], ["H", "2a", 0.4474, 0.5946, 0.7357], ["H", "2a", 0.4488, 0.7483, 0.5521], ["H", "2a", 0.4774, 0.1961, 0.7943], ["O", "2a", 0.3581, 0.2445, 0.5703], ["N", "2a", 0.1352, 0.5857, 0.6244], ["N", "2a", 0.1438, 0.1479, 0.3605]], "relaxed_in": "r²SCAN+rVV10", "starting_structure": "a measured one from the Crystallography Open Database"}, "ground_state": {"method": "r²SCAN+rVV10", "program": "dft", "energy_above_hull_meV_per_atom": 169, "magnetic_order": "none"}, "notes_on_the_results": {"notes": ["Every transition is moved up by 0.83 eV, which makes the least direct gap 5.23 eV, as in HSE06. The band gap in HSE06 is 5.18 eV, and without phonons nothing is absorbed between the two.", "The transition across r²SCAN+rVV10's least direct gap, at the zone-boundary point k = (0.5, 0, 0), is weak: its Kane energy 2|p|²/m is 0.03 eV, as a mean over polarisations. The first transition at that point whose mean Kane energy is 1 eV or more lies 0.87 eV higher.", "Some polarisation reaches 1 per μm at 5.26 eV, and at 5.49 eV all of them do, a spread of 0.23 eV. The first polarisation lies along c and the last at 44° from c, 41° apart.", "Up to 12 eV, the mean ε₂, smoothed by 0.1 eV, has peaks of 6.0 at 6.1 eV, 1.9 at 7.1 eV, 1.6 at 7.6 eV and 1.0 at 8.4 eV.", "The remaining notes are on the crystal's structure and ground state.", "Its volume ends 8% smaller than in the measured structure from which it began. The calculation leaves out thermal and zero-point expansion."]}, "run_times": {"this_property": ["HSE06 single point with band energies (58 atoms, 12 k-points, bands at 9 k-points): 37 s on 16 vCPUs (AMD EPYC).", "r²SCAN+rVV10 single point with independent-particle optics (58 atoms, 36 k-points, 18-point k-mesh for the optics, 210 bands, k·p interpolation between the k-points): 70 s on 16 vCPUs (Intel Xeon).", "r²SCAN+rVV10 single point with independent-particle optics (58 atoms, 36 k-points, 1 k-point for the optics, 85 empty bands): 35 s on 16 vCPUs (Intel Xeon).", "Together these used 38 vCPU-minutes."]}}